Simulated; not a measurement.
{"formula": "Na2LiCrCl6", "space_group": "R3", "property": "effective masses", "method": {"name": "r²SCAN+U without spin–orbit coupling or phonons, as the bare bands' conductivity masses, averaged over each edge's carriers at 300 K", "program": "The DFT code and BoltzTraP2 26.3.1"}, "notes": ["A carrier's mass is the harmonic mean over directions.", "The distance to the next band is the least at one k-point, among the states within 0.1 eV of the edge.", "A density-of-states mass is that of one band with both spins which would hold as many carriers.", "The moments are held in their order, which a real crystal may have lost at 300 K. Another order, even of nearly the same energy, can halve or double a heavy mass.", "These masses can depend strongly on the U, and with the same U two codes differed by a quarter in one of our tests. Real carriers in such a crystal may hop as small polarons, which are left out.", "Coordinates of k are in the reciprocal axes of the conventional cell.", "The remaining notes are on the crystal's structure and ground state.", "In our tests on five chlorides and bromides, the gap in r²SCAN with a U was up to 1.5 eV too narrow.", "r²SCAN+U can choose the wrong magnetic order, or give one to a crystal that really has none."], "caution": "Some of these results are doubtful; see the notes after them.", "values": {"electron_mass_mₑ": 5.2, "electron_masses_by_direction_mₑ": {"in the ab plane": 7.4, "along c": 3.3}, "electron_density_of_states_mass_mₑ": 6.2, "effective_density_of_conduction_states_at_300_K_per_cm3": 3.8e+20, "conduction_bottom_at": "zone-boundary point k = (0, 0.5, 1)", "distance_to_the_next_conduction_band_of_its_spin_eV": 0.02, "distance_to_the_conduction_bottom_of_the_other_spin_eV": 1.39, "hole_mass_mₑ": 6.6, "hole_masses_by_direction_mₑ": {"in the ab plane": 6.3, "along c": 7.1}, "hole_density_of_states_mass_mₑ": 7.0, "effective_density_of_valence_states_at_300_K_per_cm3": 4.7e+20, "valence_top_at": "zone-boundary point k = (0, 0.5, 1)", "distance_to_the_next_valence_band_of_its_spin_eV": 0.01, "distance_to_the_valence_top_of_the_other_spin_eV": 0.23}, "structure": {"cell": {"a": 6.636, "c": 17.102}, "sites": [["Na", "3a", 0, 0, 0], ["Na", "3a", 0, 0, 0.4896], ["Li", "3a", 0, 0, 0.2123], ["Cr", "3a", 0, 0, 0.6981], ["Cl", "9b", 0.0159, 0.4031, 0.4424], ["Cl", "9b", 0.0688, 0.7108, 0.2818]], "relaxed_in": "r²SCAN+U (U = 1 eV on Cr)", "starting_structure": "a calculated one from the Alexandria database"}, "ground_state": {"method": "r²SCAN+U", "program": "dft", "energy_above_hull_meV_per_atom": 27, "magnetic_order": "ferromagnetic", "kind_of_order_is_decided_in_this_method": false}, "notes_on_the_results": {"notes": ["HSE06 puts the valence top at Γ, so the holes' masses may differ from these.", "The remaining notes are on the crystal's structure and ground state.", "The magnetic order is undecided, since the lowest states are too close to rank with confidence.", "The gap depends on the order: in r²SCAN+U and on the same k-points, another state, with opposed spins and no net moment, has a gap that is 0.09 eV wider."], "on_the_method": {"known_error": "We have no test on magnets or on bands as narrow as its electrons' and holes', whose masses depend strongly on the functional and the U, and whose real carriers often hop as small polarons."}}, "run_times": {"this_property": ["r²SCAN+U single point with band energies, 5 runs (10 atoms, 6×6×6 k-mesh, spin-polarised): from 31 s (bands at 28 k-points) to 42 s (bands at 320 k-points) on 16 vCPUs (Intel Xeon), summing to 3.0 min.", "BoltzTraP2, band interpolation and Boltzmann transport (10 atoms, 12 bands, 344 irreducible k-points): 8 s on 4 vCPUs (AMD EPYC).", "Together these used 49 vCPU-minutes."]}}